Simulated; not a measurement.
{"material": "amorphous Lu₀.₇Sn₀.₃O₁.₆₅ on GaN", "family": "amorphous insulators on GaN and silicon carbide", "design": {"channel": "GaN", "host": "Lu", "guest": "Sn", "share": 0.3, "nitrogen": 0}, "what": "one cell of amorphous Lu₀.₇Sn₀.₃O₁.₆₅", "formula": "Lu28Sn12O66", "method": "Quenched from the melt with the learned potential PET-MAD, which also gave the vibrations, and relaxed with its cell in r²SCAN (our DFT code). The gap with vibrations is from one snapshot, so its difference from the gap at rest is noisy. A gap is at Γ. It passes over one filled level for every 20 anions, and up to as many empty ones that are spread over fewer than ten atoms. The optical permittivity is from r²SCAN in VASP.", "check_against_measurements": {"summary": "Barriers for holes were compared with 18 photoemission values from three groups, mostly of simple oxides on GaN. A change of insulator within one group's values was 0.63 eV off, against 1.03 eV for predicting no change, but among the metal oxides alone it was hardly better than predicting no change. Barriers for electrons failed the same check (1.6 eV off, no better than no change), and oxynitrides, the interface's own dipole and the other properties are unchecked.", "properties": {"barrier for holes": {"bar": "missed, with an error in a change of 0.63 eV, where 0.5 was allowed and predicting no change gives 1.03", "least_change_taken_as_resolved": "0.65 eV"}}, "failed": {"barrier for electrons": "an error in a change of 1.63 eV, against a bar of 0.50 and 1.60 for predicting no change"}}, "known_limit": "Against 12 measured cases on GaN and SiC, ten of this method's conduction edges were within about 0.8 eV, as often high as low. MgO's was about 3 eV too low, and that of an oxide of Al and Ti 1.5 eV too high. So a change in the barrier for electrons between insulators was no better than predicting none.", "caveats": ["By our own rule, a cell is partly crystallised if its cations' strongest Bragg peak is over half a perfect crystal's. Glassy ones have 0.15 to 0.4 of it, and some lie between.", "The hybrid's gaps of these glasses can miss those of real films by about 2 eV either way. Silica's is 9.9 eV against a measured 8.9 (Afanas'ev and Stesmans, 2000), and MgO's barriers on GaN are 2.3 eV for holes and 0.1 for electrons, against a measured 1.2 and 2.8 (Supardan and colleagues, 2019)."], "quench_ps": 13.8, "partly_crystallised": false, "density_g_cm3": 8.385, "optical_permittivity_zz": 3.746, "gap_ev": {"r2scan": 2.892, "hse06": 4.006, "dielectric_dependent_pbe0": 4.911, "dielectric_dependent_pbe0_with_vibrations": 4.622}, "cations": {"Lu": {"anions_around": 6.571, "median_bond_angstrom": 2.262}, "Sn": {"anions_around": 5.5, "median_bond_angstrom": 2.033}}, "largest_force_left_ev_angstrom": 0.216, "structure_from_learned_potential": {"lattice_angstrom": [[11.393, 0.0, 0.0], [0.0, 11.393, 0.0], [0.0, 0.0, 11.393]], "sites_fractional": [["Sn", 0.1414, 0.5413, 0.0235], ["Lu", 0.9608, 0.1159, 0.6725], ["Lu", 0.5163, 0.3118, 0.4578], ["Sn", 0.272, 0.1886, 0.3124], ["O", 0.7385, 0.3647, 0.0809], ["Sn", 0.4918, 0.2268, 0.8295], ["Sn", 0.3138, 0.1398, 0.6148], ["Lu", 0.1365, 0.8969, 0.5995], ["O", 0.419, 0.7176, 0.9094], ["O", 0.2573, 0.5161, 0.8774], ["O", 0.5155, 0.5176, 0.1432], ["Sn", 0.2234, 0.5678, 0.5664], ["O", 0.3357, 0.1924, 0.1431], ["Sn", 0.6935, 0.5349, 0.1303], ["O", 0.1496, 0.7099, 0.9774], ["O", 0.9305, 0.1944, 0.0808], ["O", 0.0935, 0.8063, 0.4381], ["O", 0.8967, 0.3294, 0.3086], ["O", 0.6093, 0.8669, 0.9926], ["Lu", 0.4974, 0.3185, 0.1577], ["O", 0.1311, 0.4533, 0.6629], ["Lu", 0.2257, 0.3507, 0.7852], ["O", 0.5892, 0.0858, 0.8734], ["O", 0.3107, 0.9613, 0.5699], ["O", 0.1186, 0.1073, 0.2444], ["Sn", 0.7249, 0.841, 0.6438], ["Lu", 0.4897, 0.6115, 0.5451], ["Lu", 0.7317, 0.6994, 0.3738], ["O", 0.6257, 0.2774, 0.7287], ["Lu", 0.9545, 0.4023, 0.6868], ["Lu", 0.8954, 0.3462, 0.9641], ["O", 0.8457, 0.7957, 0.527], ["O", 0.1135, 0.5996, 0.2007], ["O", 0.0368, 0.4078, 0.083], ["O", 0.0948, 0.0239, 0.0154], ["O", 0.2909, 0.8144, 0.195], ["Lu", 0.9329, 0.9057, 0.3806], ["O", 0.6946, 0.2291, 0.4986], ["O", 0.8123, 0.4673, 0.8157], ["Lu", 0.9749, 0.652, 0.522], ["Lu", 0.2036, 0.8727, 0.0425], ["O", 0.3842, 0.0513, 0.3272], ["O", 0.0083, 0.5294, 0.8912], ["O", 0.1104, 0.546, 0.4329], ["Lu", 0.663, 0.4583, 0.7029], ["Lu", 0.7772, 0.3846, 0.4415], ["O", 0.1166, 0.7045, 0.65], ["Lu", 0.7661, 0.2211, 0.2087], ["O", 0.4748, 0.1356, 0.5386], ["O", 0.7554, 0.5242, 0.2991], ["Lu", 0.2602, 0.4754, 0.307], ["O", 0.7946, 0.0079, 0.7056], ["O", 0.5207, 0.5289, 0.7875], ["O", 0.8885, 0.078, 0.2913], ["O", 0.0407, 0.8701, 0.2089], ["Sn", 0.9737, 0.0275, 0.1415], ["Lu", 0.7329, 0.9672, 0.8878], ["O", 0.3632, 0.9794, 0.0294], ["O", 0.3562, 0.4746, 0.4929], ["O", 0.2159, 0.1923, 0.4752], ["O", 0.5906, 0.1407, 0.1472], ["O", 0.6764, 0.5985, 0.9639], ["O", 0.6307, 0.9438, 0.5333], ["Lu", 0.4658, 0.9363, 0.454], ["O", 0.1613, 0.1811, 0.6993], ["Lu", 0.5906, 0.7013, 0.8368], ["Lu", 0.4282, 0.5187, 0.961], ["O", 0.4671, 0.3323, 0.9629], ["O", 0.1886, 0.2466, 0.9291], ["O", 0.1493, 0.3234, 0.2851], ["O", 0.3911, 0.327, 0.3172], ["O", 0.9197, 0.6741, 0.3465], ["Lu", 0.6488, 0.1144, 0.6237], ["O", 0.8665, 0.5843, 0.0857], ["Lu", 0.95, 0.5116, 0.2454], ["Lu", 0.2479, 0.7044, 0.812], ["O", 0.9403, 0.2562, 0.8058], ["Lu", 0.1805, 0.069, 0.8533], ["O", 0.7659, 0.8691, 0.303], ["Lu", 0.4514, 0.7144, 0.2379], ["O", 0.5981, 0.8796, 0.7649], ["O", 0.2908, 0.4836, 0.1085], ["O", 0.3065, 0.6581, 0.3531], ["Lu", 0.1313, 0.2442, 0.1016], ["O", 0.8542, 0.5116, 0.5682], ["O", 0.5301, 0.7372, 0.4117], ["Sn", 0.4467, 0.0444, 0.1623], ["O", 0.2584, 0.8877, 0.8493], ["O", 0.5265, 0.8996, 0.2305], ["O", 0.3813, 0.2971, 0.6999], ["O", 0.6449, 0.6783, 0.6445], ["Sn", 0.1579, 0.7448, 0.2895], ["O", 0.9362, 0.2728, 0.5528], ["O", 0.8193, 0.9613, 0.0645], ["Lu", 0.0171, 0.2004, 0.3954], ["O", 0.0575, 0.9767, 0.7461], ["O", 0.01, 0.0267, 0.5074], ["Lu", 0.4475, 0.9316, 0.8736], ["O", 0.6489, 0.7021, 0.193], ["O", 0.607, 0.4632, 0.5214], ["O", 0.7975, 0.7653, 0.827], ["Sn", 0.8534, 0.6169, 0.9085], ["O", 0.3444, 0.6703, 0.6457], ["O", 0.3727, 0.0897, 0.788], ["Sn", 0.6866, 0.8713, 0.1503], ["O", 0.6286, 0.3196, 0.3019]]}, "structure_after_r2scan": {"lattice_angstrom": [[11.191, 0.427, 0.26], [0.427, 11.396, 0.227], [0.26, 0.227, 11.486]], "sites_fractional": [["Sn", 0.1328, 0.5439, 0.9853], ["Lu", 0.9483, 0.0962, 0.6624], ["Lu", 0.506, 0.3681, 0.4655], ["Sn", 0.2847, 0.2058, 0.3222], ["O", 0.7256, 0.3527, 0.1023], ["Sn", 0.4419, 0.2197, 0.8975], ["Sn", 0.2874, 0.1311, 0.6079], ["Lu", 0.1671, 0.8916, 0.5543], ["O", 0.4133, 0.7378, 0.8927], ["O", 0.2693, 0.5479, 0.8484], ["O", 0.5012, 0.5247, 0.1531], ["Sn", 0.2568, 0.5857, 0.5116], ["O", 0.3608, 0.2126, 0.1425], ["Sn", 0.6954, 0.5268, 0.1338], ["O", 0.1285, 0.717, 0.9602], ["O", 0.8304, 0.1393, 0.0434], ["O", 0.1003, 0.8042, 0.4171], ["O", 0.895, 0.2962, 0.3206], ["O", 0.609, 0.8549, 0.992], ["Lu", 0.5188, 0.3207, 0.1664], ["O", 0.1346, 0.51, 0.6235], ["Lu", 0.2827, 0.4093, 0.7293], ["O", 0.512, 0.075, 0.9784], ["O", 0.3441, 0.9681, 0.5464], ["O", 0.1543, 0.1134, 0.2531], ["Sn", 0.7266, 0.8781, 0.6532], ["Lu", 0.5068, 0.6351, 0.5849], ["Lu", 0.7306, 0.6733, 0.3854], ["O", 0.6425, 0.1898, 0.8238], ["Lu", 0.996, 0.3786, 0.6759], ["Lu", 0.8808, 0.2942, 0.9552], ["O", 0.8339, 0.7947, 0.5341], ["O", 0.086, 0.5721, 0.1643], ["O", 0.0185, 0.3433, 0.0586], ["O", 0.0872, 0.0547, 0.0237], ["O", 0.2619, 0.725, 0.1983], ["Lu", 0.9118, 0.8934, 0.3817], ["O", 0.653, 0.3031, 0.5936], ["O", 0.814, 0.4172, 0.8151], ["Lu", 0.9862, 0.6582, 0.5477], ["Lu", 0.1907, 0.8617, 0.0549], ["O", 0.4019, 0.0655, 0.3264], ["O", 0.0192, 0.5053, 0.8627], ["O", 0.1361, 0.5692, 0.3908], ["Lu", 0.6303, 0.3822, 0.7656], ["Lu", 0.7846, 0.3862, 0.4634], ["O", 0.0854, 0.7656, 0.6647], ["Lu", 0.7592, 0.205, 0.2288], ["O", 0.436, 0.2024, 0.5382], ["O", 0.7882, 0.5117, 0.2898], ["Lu", 0.2657, 0.4902, 0.2463], ["O", 0.8164, 0.9909, 0.7409], ["O", 0.5366, 0.5539, 0.7707], ["O", 0.899, 0.0617, 0.2731], ["O", 0.0328, 0.8626, 0.1835], ["Sn", 0.9391, 0.0068, 0.1106], ["Lu", 0.7031, 0.0178, 0.9102], ["O", 0.3395, 0.9587, 0.0672], ["O", 0.3844, 0.476, 0.5837], ["O", 0.1904, 0.1916, 0.4713], ["O", 0.6001, 0.1331, 0.1792], ["O", 0.658, 0.5789, 0.9642], ["O", 0.6421, 0.0002, 0.5424], ["Lu", 0.5053, 0.9399, 0.4347], ["O", 0.1847, 0.2638, 0.6977], ["Lu", 0.606, 0.723, 0.8404], ["Lu", 0.4363, 0.5411, 0.9551], ["O", 0.5068, 0.3569, 0.9714], ["O", 0.2619, 0.2336, 0.9275], ["O", 0.1527, 0.3431, 0.258], ["O", 0.3863, 0.3454, 0.3209], ["O", 0.9259, 0.6929, 0.3529], ["Lu", 0.5704, 0.1383, 0.6584], ["O", 0.8671, 0.5488, 0.0622], ["Lu", 0.963, 0.4402, 0.2128], ["Lu", 0.2246, 0.7382, 0.7932], ["O", 0.9792, 0.2047, 0.8136], ["Lu", 0.1607, 0.1064, 0.8451], ["O", 0.7426, 0.8657, 0.3066], ["Lu", 0.4518, 0.7022, 0.2591], ["O", 0.5962, 0.936, 0.7823], ["O", 0.28, 0.4715, 0.0611], ["O", 0.3765, 0.5767, 0.375], ["Lu", 0.1683, 0.2245, 0.0978], ["O", 0.8913, 0.5015, 0.5616], ["O", 0.5305, 0.7523, 0.4207], ["Sn", 0.4514, 0.0467, 0.1545], ["O", 0.2309, 0.9131, 0.8667], ["O", 0.515, 0.8897, 0.226], ["O", 0.4507, 0.3151, 0.75], ["O", 0.6131, 0.7535, 0.6515], ["Sn", 0.091, 0.7095, 0.2733], ["O", 0.9305, 0.2554, 0.5598], ["O", 0.8177, 0.9103, 0.0488], ["Lu", 0.0199, 0.1653, 0.3888], ["O", 0.1375, 0.0398, 0.6749], ["O", 0.99, 0.0095, 0.4989], ["Lu", 0.4222, 0.9316, 0.8916], ["O", 0.6505, 0.6846, 0.2051], ["O", 0.6323, 0.526, 0.4844], ["O", 0.8025, 0.7161, 0.8014], ["Sn", 0.8449, 0.5727, 0.8909], ["O", 0.3137, 0.718, 0.5987], ["O", 0.3828, 0.0907, 0.7667], ["Sn", 0.6804, 0.8496, 0.1491], ["O", 0.637, 0.3147, 0.3332]]}, "run_times": ["r²SCAN and HSE06 on the channel's crystal in our DFT code (4 atoms): 11 s on 16 vCPUs (Intel Xeon).", "melt, quench and vibrations of the glass with PET-MAD, 6 runs (106 atoms): 995 to 1,423 s each on 4 vCPUs (Intel Xeon).", "r²SCAN relaxation of the glass in our DFT code, 6 runs (106 atoms): 436 to 1,672 s each on 16 vCPUs (AMD EPYC, Intel Xeon).", "levels of the glass in our DFT code, once with HSE06 and twice with dielectric-dependent PBE0, 6 runs (106 atoms): 531 to 968 s each on 16 vCPUs (AMD EPYC, Intel Xeon).", "melt and quench of the insulator on the channel with PET-MAD, 10 runs (283 atoms): 881 to 1,497 s each on 16 vCPUs (AMD EPYC).", "r²SCAN relaxation of the stack in our DFT code, 10 runs (373 atoms): 369 to 1,228 s each on 16 vCPUs (AMD EPYC, Intel Xeon)."]}